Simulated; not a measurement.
{"material": "amorphous B₁O₁.₂₉N₀.₁₄ on 4H-SiC", "family": "amorphous insulators on GaN and silicon carbide", "design": {"channel": "4H-SiC", "host": "B", "guest": null, "share": 0.3, "nitrogen": 0.1}, "what": "one periodic stack of amorphous B₁O₁.₂₉N₀.₁₄ and 4H-SiC(0001), with two interfaces", "formula": "B52C120H24N8O78Si120", "method": "Quenched from the melt with the learned potential PET-MAD, and partly relaxed in r²SCAN with the channel's inner planes held. The barriers use this stack's line-up, HSE06 edges for the channel, and dielectric-dependent PBE0 edges for the vibrating glass. The channel is two mirrored halves, whose backs are capped with hydrogen and face each other across a gap.", "check_against_measurements": {"summary": "Barriers for holes were compared with 18 photoemission values from three groups, mostly of simple oxides on GaN. A change of insulator within one group's values was 0.63 eV off, against 1.03 eV for predicting no change, but among the metal oxides alone it was hardly better than predicting no change. Barriers for electrons failed the same check (1.6 eV off, no better than no change), and oxynitrides, the interface's own dipole and the other properties are unchecked.", "properties": {"barrier for holes": {"bar": "missed, with an error in a change of 0.63 eV, where 0.5 was allowed and predicting no change gives 1.03", "least_change_taken_as_resolved": "0.65 eV"}}, "failed": {"barrier for electrons": "an error in a change of 1.63 eV, against a bar of 0.50 and 1.60 for predicting no change"}}, "known_limit": "Against 12 measured cases on GaN and SiC, ten of this method's conduction edges were within about 0.8 eV, as often high as low. MgO's was about 3 eV too low, and that of an oxide of Al and Ti 1.5 eV too high. So a change in the barrier for electrons between insulators was no better than predicting none.", "caveats": ["By our own rule, a cell is partly crystallised if its cations' strongest Bragg peak is over half a perfect crystal's. Glassy ones have 0.15 to 0.4 of it, and some lie between.", "The hybrid's gaps of these glasses can miss those of real films by about 2 eV either way. Silica's is 9.9 eV against a measured 8.9 (Afanas'ev and Stesmans, 2000), and MgO's barriers on GaN are 2.3 eV for holes and 0.1 for electrons, against a measured 1.2 and 2.8 (Supardan and colleagues, 2019)."], "quench_ps": 14.1, "partly_crystallised": false, "strongest_bragg_peak_of_the_cations": 0.157, "barriers_ev": {"electrons": 3.297, "holes": 2.889}, "r2scan_gap_at_one_k_point_ev": 2.698, "largest_force_left_ev_angstrom": 0.118, "structure_from_learned_potential": {"lattice_angstrom": [[9.228, 5.328, 0.0], [-9.228, 5.328, 0.0], [0.0, 0.0, 47.583]], "sites_fractional": [["Si", 0.9969, 0.4992, 0.576], ["Si", 0.1604, 0.8345, 0.5745], ["Si", 0.005, 0.0136, 0.5762], ["Si", 0.1683, 0.3325, 0.5737], ["Si", 0.3313, 0.6664, 0.5772], ["Si", 0.336, 0.1646, 0.5746], ["Si", 0.5034, 0.4964, 0.5767], ["Si", 0.669, 0.8323, 0.5767], ["Si", 0.4992, 0.0056, 0.5757], ["Si", 0.667, 0.3403, 0.5725], ["Si", 0.837, 0.6814, 0.5758], ["Si", 0.8213, 0.164, 0.5766], ["C", 0.1651, 0.6669, 0.5634], ["C", 0.3308, 0.9964, 0.562], ["C", 0.1714, 0.1686, 0.5613], ["C", 0.337, 0.5024, 0.5638], ["C", 0.5012, 0.8355, 0.5648], ["C", 0.4976, 0.333, 0.5612], ["C", 0.6649, 0.6659, 0.5629], ["C", 0.8324, 0.0026, 0.5636], ["C", 0.6645, 0.1708, 0.5613], ["C", 0.8366, 0.5097, 0.5626], ["C", 0.0006, 0.8434, 0.5617], ["C", 0.9959, 0.3308, 0.5637], ["Si", 0.1664, 0.6664, 0.5233], ["Si", 0.3328, 0.9991, 0.5226], ["Si", 0.1673, 0.1662, 0.5224], ["Si", 0.3347, 0.5009, 0.5234], ["Si", 0.5002, 0.8336, 0.5238], ["Si", 0.499, 0.3333, 0.5222], ["Si", 0.6663, 0.6662, 0.5231], ["Si", 0.8332, 0.0004, 0.5234], ["Si", 0.6664, 0.1671, 0.5223], ["Si", 0.8346, 0.5026, 0.5229], ["Si", 1.0, 0.8355, 0.5226], ["Si", 0.9984, 0.3324, 0.5233], ["C", 0.1667, 0.5, 0.5099], ["C", 0.3333, 0.8333, 0.5099], ["C", 0.1667, 1.0, 0.5099], ["C", 0.3333, 0.3333, 0.5099], ["C", 0.5, 0.6667, 0.5099], ["C", 0.5, 0.1667, 0.5099], ["C", 0.6667, 0.5, 0.5099], ["C", 0.8333, 0.8333, 0.5099], ["C", 0.6667, 1.0, 0.5099], ["C", 0.8333, 0.3333, 0.5099], ["C", 0.0, 0.6667, 0.5099], ["C", 0.0, 0.1667, 0.5099], ["Si", 0.1667, 0.5, 0.4701], ["Si", 0.3333, 0.8333, 0.4701], ["Si", 0.1667, 1.0, 0.4701], ["Si", 0.3333, 0.3333, 0.4701], ["Si", 0.5, 0.6667, 0.4701], ["Si", 0.5, 0.1667, 0.4701], ["Si", 0.6667, 0.5, 0.4701], ["Si", 0.8333, 0.8333, 0.4701], ["Si", 0.6667, 1.0, 0.4701], ["Si", 0.8333, 0.3333, 0.4701], ["Si", 0.0, 0.6667, 0.4701], ["Si", 0.0, 0.1667, 0.4701], ["C", 0.1667, 0.6667, 0.4568], ["C", 0.3333, 0.0, 0.4568], ["C", 0.1667, 0.1667, 0.4568], ["C", 0.3333, 0.5, 0.4568], ["C", 0.5, 0.8333, 0.4568], ["C", 0.5, 0.3333, 0.4568], ["C", 0.6667, 0.6667, 0.4568], ["C", 0.8333, 0.0, 0.4568], ["C", 0.6667, 0.1667, 0.4568], ["C", 0.8333, 0.5, 0.4568], ["C", 0.0, 0.8333, 0.4568], ["C", 0.0, 0.3333, 0.4568], ["Si", 0.1667, 0.6667, 0.4172], ["Si", 0.3333, 0.0, 0.4172], ["Si", 0.1667, 0.1667, 0.4172], ["Si", 0.3333, 0.5, 0.4172], ["Si", 0.5, 0.8333, 0.4172], ["Si", 0.5, 0.3333, 0.4172], ["Si", 0.6667, 0.6667, 0.4172], ["Si", 0.8333, 0.0, 0.4172], ["Si", 0.6667, 0.1667, 0.4172], ["Si", 0.8333, 0.5, 0.4172], ["Si", 0.0, 0.8333, 0.4172], ["Si", 0.0, 0.3333, 0.4172], ["C", 1.0, 0.5, 0.4041], ["C", 0.1667, 0.8333, 0.4041], ["C", 0.0, 0.0, 0.4041], ["C", 0.1667, 0.3333, 0.4041], ["C", 0.3333, 0.6667, 0.4041], ["C", 0.3333, 0.1667, 0.4041], ["C", 0.5, 0.5, 0.4041], ["C", 0.6667, 0.8333, 0.4041], ["C", 0.5, 1.0, 0.4041], ["C", 0.6667, 0.3333, 0.4041], ["C", 0.8333, 0.6667, 0.4041], ["C", 0.8333, 0.1667, 0.4041], ["Si", 1.0, 0.5, 0.3643], ["Si", 0.1667, 0.8333, 0.3643], ["Si", 0.0, 0.0, 0.3643], ["Si", 0.1667, 0.3333, 0.3643], ["Si", 0.3333, 0.6667, 0.3643], ["Si", 0.3333, 0.1667, 0.3643], ["Si", 0.5, 0.5, 0.3643], ["Si", 0.6667, 0.8333, 0.3643], ["Si", 0.5, 1.0, 0.3643], ["Si", 0.6667, 0.3333, 0.3643], ["Si", 0.8333, 0.6667, 0.3643], ["Si", 0.8333, 0.1667, 0.3643], ["C", 0.1667, 0.6667, 0.351], ["C", 0.3333, 0.0, 0.351], ["C", 0.1667, 0.1667, 0.351], ["C", 0.3333, 0.5, 0.351], ["C", 0.5, 0.8333, 0.351], ["C", 0.5, 0.3333, 0.351], ["C", 0.6667, 0.6667, 0.351], ["C", 0.8333, 0.0, 0.351], ["C", 0.6667, 0.1667, 0.351], ["C", 0.8333, 0.5, 0.351], ["C", 0.0, 0.8333, 0.351], ["C", 0.0, 0.3333, 0.351], ["H", 0.1667, 0.6667, 0.3285], ["H", 0.3333, 0.0, 0.3285], ["H", 0.1667, 0.1667, 0.3285], ["H", 0.3333, 0.5, 0.3285], ["H", 0.5, 0.8333, 0.3285], ["H", 0.5, 0.3333, 0.3285], ["H", 0.6667, 0.6667, 0.3285], ["H", 0.8333, 0.0, 0.3285], ["H", 0.6667, 0.1667, 0.3285], ["H", 0.8333, 0.5, 0.3285], ["H", 0.0, 0.8333, 0.3285], ["H", 0.0, 0.3333, 0.3285], ["Si", 0.9899, 0.4942, 0.9999], ["Si", 0.172, 0.8428, 0.0004], ["Si", 0.9919, 0.0012, 0.9996], ["Si", 0.1675, 0.3315, 0.001], ["Si", 0.3231, 0.667, 0.9997], ["Si", 0.327, 0.1688, 0.0006], ["Si", 0.5002, 0.5051, 0.0005], ["Si", 0.6555, 0.8239, 0.9994], ["Si", 0.4976, 0.0043, 0.0018], ["Si", 0.6692, 0.336, 0.0005], ["Si", 0.834, 0.6697, 0.9991], ["Si", 0.8321, 0.1612, 0.9998], ["C", 0.1581, 0.6658, 0.0124], ["C", 0.3339, 0.0067, 0.0149], ["C", 0.1606, 0.1641, 0.0143], ["C", 0.3312, 0.5029, 0.0129], ["C", 0.4934, 0.8319, 0.0127], ["C", 0.4989, 0.3351, 0.0118], ["C", 0.6666, 0.667, 0.0137], ["C", 0.8236, 0.9928, 0.0131], ["C", 0.6686, 0.1681, 0.013], ["C", 0.8313, 0.5024, 0.0139], ["C", 0.0009, 0.8378, 0.0118], ["C", 0.9987, 0.3312, 0.0126], ["Si", 0.1648, 0.6663, 0.0526], ["Si", 0.3332, 0.0014, 0.0536], ["Si", 0.1652, 0.1656, 0.0534], ["Si", 0.333, 0.5009, 0.0529], ["Si", 0.4989, 0.8327, 0.0527], ["Si", 0.5, 0.3338, 0.0526], ["Si", 0.667, 0.6669, 0.053], ["Si", 0.8312, 0.9982, 0.0529], ["Si", 0.6675, 0.167, 0.0529], ["Si", 0.8332, 0.5009, 0.0531], ["Si", 0.0003, 0.8344, 0.0523], ["Si", 0.9997, 0.3328, 0.0527], ["C", 0.1667, 0.5, 0.066], ["C", 0.3333, 0.8333, 0.066], ["C", 0.1667, 1.0, 0.066], ["C", 0.3333, 0.3333, 0.066], ["C", 0.5, 0.6667, 0.066], ["C", 0.5, 0.1667, 0.066], ["C", 0.6667, 0.5, 0.066], ["C", 0.8333, 0.8333, 0.066], ["C", 0.6667, 1.0, 0.066], ["C", 0.8333, 0.3333, 0.066], ["C", 0.0, 0.6667, 0.066], ["C", 0.0, 0.1667, 0.066], ["Si", 0.1667, 0.5, 0.1058], ["Si", 0.3333, 0.8333, 0.1058], ["Si", 0.1667, 1.0, 0.1058], ["Si", 0.3333, 0.3333, 0.1058], ["Si", 0.5, 0.6667, 0.1058], ["Si", 0.5, 0.1667, 0.1058], ["Si", 0.6667, 0.5, 0.1058], ["Si", 0.8333, 0.8333, 0.1058], ["Si", 0.6667, 1.0, 0.1058], ["Si", 0.8333, 0.3333, 0.1058], ["Si", 0.0, 0.6667, 0.1058], ["Si", 0.0, 0.1667, 0.1058], ["C", 0.1667, 0.6667, 0.1191], ["C", 0.3333, 0.0, 0.1191], ["C", 0.1667, 0.1667, 0.1191], ["C", 0.3333, 0.5, 0.1191], ["C", 0.5, 0.8333, 0.1191], ["C", 0.5, 0.3333, 0.1191], ["C", 0.6667, 0.6667, 0.1191], ["C", 0.8333, 0.0, 0.1191], ["C", 0.6667, 0.1667, 0.1191], ["C", 0.8333, 0.5, 0.1191], ["C", 0.0, 0.8333, 0.1191], ["C", 0.0, 0.3333, 0.1191], ["Si", 0.1667, 0.6667, 0.1588], ["Si", 0.3333, 0.0, 0.1588], ["Si", 0.1667, 0.1667, 0.1588], ["Si", 0.3333, 0.5, 0.1588], ["Si", 0.5, 0.8333, 0.1588], ["Si", 0.5, 0.3333, 0.1588], ["Si", 0.6667, 0.6667, 0.1588], ["Si", 0.8333, 0.0, 0.1588], ["Si", 0.6667, 0.1667, 0.1588], ["Si", 0.8333, 0.5, 0.1588], ["Si", 0.0, 0.8333, 0.1588], ["Si", 0.0, 0.3333, 0.1588], ["C", 1.0, 0.5, 0.1719], ["C", 0.1667, 0.8333, 0.1719], ["C", 0.0, 0.0, 0.1719], ["C", 0.1667, 0.3333, 0.1719], ["C", 0.3333, 0.6667, 0.1719], ["C", 0.3333, 0.1667, 0.1719], ["C", 0.5, 0.5, 0.1719], ["C", 0.6667, 0.8333, 0.1719], ["C", 0.5, 1.0, 0.1719], ["C", 0.6667, 0.3333, 0.1719], ["C", 0.8333, 0.6667, 0.1719], ["C", 0.8333, 0.1667, 0.1719], ["Si", 1.0, 0.5, 0.2117], ["Si", 0.1667, 0.8333, 0.2117], ["Si", 0.0, 0.0, 0.2117], ["Si", 0.1667, 0.3333, 0.2117], ["Si", 0.3333, 0.6667, 0.2117], ["Si", 0.3333, 0.1667, 0.2117], ["Si", 0.5, 0.5, 0.2117], ["Si", 0.6667, 0.8333, 0.2117], ["Si", 0.5, 1.0, 0.2117], ["Si", 0.6667, 0.3333, 0.2117], ["Si", 0.8333, 0.6667, 0.2117], ["Si", 0.8333, 0.1667, 0.2117], ["C", 0.1667, 0.6667, 0.2249], ["C", 0.3333, 0.0, 0.2249], ["C", 0.1667, 0.1667, 0.2249], ["C", 0.3333, 0.5, 0.2249], ["C", 0.5, 0.8333, 0.2249], ["C", 0.5, 0.3333, 0.2249], ["C", 0.6667, 0.6667, 0.2249], ["C", 0.8333, 0.0, 0.2249], ["C", 0.6667, 0.1667, 0.2249], ["C", 0.8333, 0.5, 0.2249], ["C", 0.0, 0.8333, 0.2249], ["C", 0.0, 0.3333, 0.2249], ["H", 0.1667, 0.6667, 0.2474], ["H", 0.3333, 0.0, 0.2474], ["H", 0.1667, 0.1667, 0.2474], ["H", 0.3333, 0.5, 0.2474], ["H", 0.5, 0.8333, 0.2474], ["H", 0.5, 0.3333, 0.2474], ["H", 0.6667, 0.6667, 0.2474], ["H", 0.8333, 0.0, 0.2474], ["H", 0.6667, 0.1667, 0.2474], ["H", 0.8333, 0.5, 0.2474], ["H", 0.0, 0.8333, 0.2474], ["H", 0.0, 0.3333, 0.2474], ["B", 0.3207, 0.4277, 0.705], ["O", 0.6604, 0.8206, 0.8496], ["O", 0.9931, 0.9871, 0.8224], ["O", 0.441, 0.6911, 0.6539], ["O", 0.8411, 0.1457, 0.9652], ["O", 0.8851, 0.7799, 0.7372], ["B", 0.8438, 0.7087, 0.7122], ["B", 0.0215, 0.2123, 0.7557], ["O", 0.8782, 0.4258, 0.7172], ["B", 0.0162, 0.4319, 0.7718], ["O", 0.8128, 0.3886, 0.9234], ["O", 0.594, 0.3213, 0.8971], ["O", 0.0447, 0.4424, 0.7998], ["O", 0.1837, 0.8571, 0.6815], ["O", 0.9586, 0.4625, 0.9656], ["B", 0.7092, 0.4139, 0.9117], ["O", 0.9798, 0.4832, 0.6101], ["O", 0.0344, 0.5464, 0.7564], ["O", 0.1473, 0.6816, 0.9275], ["O", 0.5347, 0.612, 0.8166], ["B", 0.3838, 0.5371, 0.8216], ["O", 0.7306, 0.555, 0.916], ["B", 0.8259, 0.3973, 0.9522], ["B", 0.4109, 0.3824, 0.7466], ["B", 0.2185, 0.0111, 0.8883], ["O", 0.966, 0.3024, 0.7581], ["B", 0.3534, 0.9359, 0.9544], ["O", 0.7001, 0.6288, 0.705], ["O", 0.1581, 0.5074, 0.8718], ["O", 0.7748, 0.1465, 0.6106], ["O", 0.4131, 0.8796, 0.6731], ["N", 0.8618, 0.73, 0.6117], ["O", 0.5085, 0.2081, 0.8541], ["O", 0.0478, 0.3148, 0.8399], ["O", 0.94, 0.7178, 0.693], ["O", 0.3835, 0.9503, 0.8488], ["B", 0.7866, 0.7991, 0.6258], ["O", 0.8155, 0.1787, 0.7087], ["N", 0.1399, 0.0399, 0.8681], ["B", 0.2572, 0.3285, 0.7852], ["B", 0.9032, 0.0772, 0.9508], ["N", 0.8362, 0.673, 0.9639], ["B", 0.0027, 0.5367, 0.7279], ["O", 0.6252, 0.7895, 0.9648], ["O", 0.9989, 0.6583, 0.6429], ["O", 0.3275, 0.7559, 0.8786], ["B", 0.227, 0.23, 0.9532], ["O", 0.3557, 0.9123, 0.9267], ["B", 0.4834, 0.2118, 0.8824], ["O", 0.2102, 0.0212, 0.8043], ["O", 0.307, 0.1775, 0.9661], ["B", 0.0924, 0.1924, 0.6232], ["O", 0.3189, 0.6548, 0.6111], ["B", 0.7104, 0.3312, 0.6515], ["N", 0.3843, 0.627, 0.8447], ["B", 0.7748, 0.9168, 0.6715], ["O", 0.6877, 0.822, 0.6108], ["B", 0.0013, 0.7471, 0.6221], ["O", 0.3111, 0.4112, 0.7339], ["B", 0.3943, 0.0693, 0.6241], ["O", 0.8199, 0.8485, 0.6527], ["B", 0.4496, 0.0887, 0.8377], ["O", 0.5013, 0.5271, 0.9661], ["B", 0.3583, 0.5256, 0.9174], ["O", 0.3278, 0.4111, 0.9001], ["O", 0.9689, 0.1111, 0.7349], ["O", 0.3596, 0.1149, 0.8952], ["O", 0.3473, 0.1503, 0.6089], ["O", 0.9907, 0.9109, 0.7763], ["B", 0.5968, 0.4139, 0.6233], ["O", 0.6953, 0.3423, 0.9664], ["B", 0.0875, 0.3606, 0.8671], ["B", 0.2148, 0.8204, 0.9175], ["O", 0.1422, 0.9531, 0.7353], ["O", 0.3353, 0.0267, 0.6496], ["O", 0.1514, 0.875, 0.9006], ["B", 0.9217, 0.1184, 0.8957], ["B", 0.0678, 0.9739, 0.7994], ["O", 0.65, 0.1843, 0.6495], ["B", 0.6476, 0.1209, 0.6242], ["O", 0.4566, 0.1018, 0.8091], ["O", 0.3044, 0.6738, 0.9654], ["B", 0.7874, 0.6204, 0.9397], ["O", 0.126, 0.2219, 0.7742], ["B", 0.4998, 0.8262, 0.6653], ["O", 0.217, 0.8788, 0.9671], ["B", 0.8814, 0.0979, 0.712], ["B", 0.1132, 0.3912, 0.8162], ["B", 0.5414, 0.7034, 0.839], ["O", 0.8575, 0.4113, 0.6539], ["O", 0.5244, 0.4785, 0.6114], ["O", 0.9742, 0.0169, 0.9652], ["B", 0.5201, 0.2563, 0.7229], ["O", 0.3781, 0.1377, 0.7207], ["B", 0.3131, 0.9192, 0.6683], ["B", 0.5708, 0.5103, 0.7092], ["N", 0.0586, 0.2565, 0.8897], ["B", 0.2862, 0.6273, 0.865], ["O", 0.1946, 0.3665, 0.6907], ["O", 0.6319, 0.2353, 0.7155], ["O", 0.5746, 0.9561, 0.8751], ["B", 0.2257, 0.6281, 0.9406], ["N", 0.2607, 0.4195, 0.8079], ["O", 0.2365, 0.5237, 0.9265], ["O", 0.6637, 0.3579, 0.6064], ["B", 0.0621, 0.0143, 0.8465], ["O", 0.1324, 0.8294, 0.6088], ["N", 0.534, 0.3956, 0.7306], ["B", 0.1686, 0.3582, 0.6624], ["O", 0.4835, 0.0094, 0.9677], ["O", 0.3548, 0.0344, 0.7645], ["O", 0.0928, 0.2194, 0.6513], ["B", 0.1883, 0.2903, 0.9055], ["B", 0.6868, 0.9358, 0.8675], ["O", 0.1874, 0.1991, 0.9258], ["O", 0.1818, 0.3155, 0.9669], ["O", 0.4948, 0.6384, 0.9246], ["B", 0.4304, 0.8879, 0.8678], ["B", 0.9464, 0.5171, 0.6358], ["O", 0.8686, 0.9966, 0.6926], ["B", 0.0784, 0.743, 0.6956], ["O", 0.171, 0.3136, 0.6073], ["N", 0.5046, 0.0379, 0.6115], ["O", 0.1017, 0.6503, 0.7119], ["B", 0.7777, 0.2806, 0.7152], ["O", 0.4556, 0.4978, 0.6932], ["O", 0.3833, 0.3423, 0.7741], ["O", 0.2086, 0.4812, 0.6472], ["O", 0.6227, 0.3977, 0.6509], ["B", 0.288, 0.0409, 0.7404], ["B", 0.3226, 0.6077, 0.6379], ["O", 0.8272, 0.0374, 0.8742], ["O", 0.8889, 0.0644, 0.9223], ["B", 0.5421, 0.6557, 0.952], ["B", 0.3386, 0.0502, 0.7922], ["O", 0.6432, 0.9081, 0.6708], ["B", 0.0112, 0.8848, 0.7491], ["O", 0.0192, 0.0561, 0.6106]]}, "structure_after_r2scan": {"lattice_angstrom": [[9.228, 5.328, 0.0], [-9.228, 5.328, 0.0], [0.0, 0.0, 47.583]], "sites_fractional": [["Si", 0.9974, 0.4978, 0.5761], ["Si", 0.1612, 0.8331, 0.5744], ["Si", 0.0054, 0.0116, 0.5764], ["Si", 0.1676, 0.3308, 0.5741], ["Si", 0.332, 0.6652, 0.5781], ["Si", 0.3353, 0.1632, 0.575], ["Si", 0.5041, 0.4955, 0.5768], ["Si", 0.6702, 0.8311, 0.5773], ["Si", 0.5, 0.0056, 0.5755], ["Si", 0.6677, 0.3391, 0.5725], ["Si", 0.8379, 0.6784, 0.5752], ["Si", 0.8217, 0.163, 0.5767], ["C", 0.1664, 0.6657, 0.5636], ["C", 0.3308, 0.996, 0.562], ["C", 0.1714, 0.1678, 0.5615], ["C", 0.3368, 0.5013, 0.5643], ["C", 0.5017, 0.8342, 0.5653], ["C", 0.4976, 0.3315, 0.5614], ["C", 0.6654, 0.665, 0.5629], ["C", 0.8328, 0.0013, 0.5638], ["C", 0.6655, 0.1702, 0.5611], ["C", 0.8372, 0.5075, 0.5623], ["C", 0.0016, 0.8421, 0.5615], ["C", 0.9964, 0.3301, 0.5637], ["Si", 0.1668, 0.6662, 0.5234], ["Si", 0.3327, 0.9991, 0.5227], ["Si", 0.1675, 0.166, 0.5225], ["Si", 0.3347, 0.5006, 0.5236], ["Si", 0.5003, 0.8332, 0.524], ["Si", 0.4987, 0.3329, 0.5224], ["Si", 0.6663, 0.666, 0.5232], ["Si", 0.8333, 0.0001, 0.5236], ["Si", 0.6667, 0.1671, 0.5223], ["Si", 0.8347, 0.5021, 0.5228], ["Si", 0.0002, 0.8355, 0.5225], ["Si", 0.9984, 0.3321, 0.5234], ["C", 0.1667, 0.5, 0.5099], ["C", 0.3333, 0.8333, 0.5099], ["C", 0.1667, 1.0, 0.5099], ["C", 0.3333, 0.3333, 0.5099], ["C", 0.5, 0.6667, 0.5099], ["C", 0.5, 0.1667, 0.5099], ["C", 0.6667, 0.5, 0.5099], ["C", 0.8333, 0.8333, 0.5099], ["C", 0.6667, 1.0, 0.5099], ["C", 0.8333, 0.3333, 0.5099], ["C", 0.0, 0.6667, 0.5099], ["C", 0.0, 0.1667, 0.5099], ["Si", 0.1667, 0.5, 0.4701], ["Si", 0.3333, 0.8333, 0.4701], ["Si", 0.1667, 1.0, 0.4701], ["Si", 0.3333, 0.3333, 0.4701], ["Si", 0.5, 0.6667, 0.4701], ["Si", 0.5, 0.1667, 0.4701], ["Si", 0.6667, 0.5, 0.4701], ["Si", 0.8333, 0.8333, 0.4701], ["Si", 0.6667, 1.0, 0.4701], ["Si", 0.8333, 0.3333, 0.4701], ["Si", 0.0, 0.6667, 0.4701], ["Si", 0.0, 0.1667, 0.4701], ["C", 0.1667, 0.6667, 0.4568], ["C", 0.3333, 0.0, 0.4568], ["C", 0.1667, 0.1667, 0.4568], ["C", 0.3333, 0.5, 0.4568], ["C", 0.5, 0.8333, 0.4568], ["C", 0.5, 0.3333, 0.4568], ["C", 0.6667, 0.6667, 0.4568], ["C", 0.8333, 0.0, 0.4568], ["C", 0.6667, 0.1667, 0.4568], ["C", 0.8333, 0.5, 0.4568], ["C", 0.0, 0.8333, 0.4568], ["C", 0.0, 0.3333, 0.4568], ["Si", 0.1667, 0.6667, 0.4172], ["Si", 0.3333, 0.0, 0.4172], ["Si", 0.1667, 0.1667, 0.4172], ["Si", 0.3333, 0.5, 0.4172], ["Si", 0.5, 0.8333, 0.4172], ["Si", 0.5, 0.3333, 0.4172], ["Si", 0.6667, 0.6667, 0.4172], ["Si", 0.8333, 0.0, 0.4172], ["Si", 0.6667, 0.1667, 0.4172], ["Si", 0.8333, 0.5, 0.4172], ["Si", 0.0, 0.8333, 0.4172], ["Si", 0.0, 0.3333, 0.4172], ["C", 1.0, 0.5, 0.4041], ["C", 0.1667, 0.8333, 0.4041], ["C", 0.0, 0.0, 0.4041], ["C", 0.1667, 0.3333, 0.4041], ["C", 0.3333, 0.6667, 0.4041], ["C", 0.3333, 0.1667, 0.4041], ["C", 0.5, 0.5, 0.4041], ["C", 0.6667, 0.8333, 0.4041], ["C", 0.5, 1.0, 0.4041], ["C", 0.6667, 0.3333, 0.4041], ["C", 0.8333, 0.6667, 0.4041], ["C", 0.8333, 0.1667, 0.4041], ["Si", 1.0, 0.5, 0.3643], ["Si", 0.1667, 0.8333, 0.3643], ["Si", 0.0, 0.0, 0.3643], ["Si", 0.1667, 0.3333, 0.3643], ["Si", 0.3333, 0.6667, 0.3643], ["Si", 0.3333, 0.1667, 0.3643], ["Si", 0.5, 0.5, 0.3643], ["Si", 0.6667, 0.8333, 0.3643], ["Si", 0.5, 1.0, 0.3643], ["Si", 0.6667, 0.3333, 0.3643], ["Si", 0.8333, 0.6667, 0.3643], ["Si", 0.8333, 0.1667, 0.3643], ["C", 0.1667, 0.6667, 0.351], ["C", 0.3333, 0.0, 0.351], ["C", 0.1667, 0.1667, 0.351], ["C", 0.3333, 0.5, 0.351], ["C", 0.5, 0.8333, 0.351], ["C", 0.5, 0.3333, 0.351], ["C", 0.6667, 0.6667, 0.351], ["C", 0.8333, 0.0, 0.351], ["C", 0.6667, 0.1667, 0.351], ["C", 0.8333, 0.5, 0.351], ["C", 0.0, 0.8333, 0.351], ["C", 0.0, 0.3333, 0.351], ["H", 0.1667, 0.6667, 0.3285], ["H", 0.3333, 0.0, 0.3285], ["H", 0.1667, 0.1667, 0.3285], ["H", 0.3333, 0.5, 0.3285], ["H", 0.5, 0.8333, 0.3285], ["H", 0.5, 0.3333, 0.3285], ["H", 0.6667, 0.6667, 0.3285], ["H", 0.8333, 0.0, 0.3285], ["H", 0.6667, 0.1667, 0.3285], ["H", 0.8333, 0.5, 0.3285], ["H", 0.0, 0.8333, 0.3285], ["H", 0.0, 0.3333, 0.3285], ["Si", 0.9927, 0.4931, 0.0001], ["Si", 0.174, 0.8402, 1.0], ["Si", 0.9944, 0.9999, 0.9998], ["Si", 0.17, 0.329, 0.0007], ["Si", 0.3248, 0.6641, 0.9996], ["Si", 0.3299, 0.1663, 0.0015], ["Si", 0.5019, 0.5035, 0.0008], ["Si", 0.658, 0.8233, 0.9997], ["Si", 0.4994, 0.0024, 0.002], ["Si", 0.6712, 0.334, 0.0004], ["Si", 0.8347, 0.6673, 0.9991], ["Si", 0.8341, 0.1599, 0.9996], ["C", 0.1602, 0.6643, 0.0125], ["C", 0.3349, 0.0039, 0.015], ["C", 0.1625, 0.1624, 0.0146], ["C", 0.3324, 0.5006, 0.013], ["C", 0.4949, 0.8303, 0.0127], ["C", 0.5014, 0.334, 0.0121], ["C", 0.6684, 0.6659, 0.0139], ["C", 0.8258, 0.9921, 0.0132], ["C", 0.6701, 0.1664, 0.013], ["C", 0.833, 0.5009, 0.0139], ["C", 0.0026, 0.8359, 0.0115], ["C", 0.0011, 0.3298, 0.0125], ["Si", 0.165, 0.666, 0.0526], ["Si", 0.3331, 0.0008, 0.0536], ["Si", 0.1653, 0.1652, 0.0534], ["Si", 0.333, 0.5004, 0.0528], ["Si", 0.499, 0.8323, 0.0527], ["Si", 0.5007, 0.3337, 0.0526], ["Si", 0.6674, 0.6667, 0.053], ["Si", 0.8314, 0.998, 0.0528], ["Si", 0.6678, 0.1667, 0.0529], ["Si", 0.8334, 0.5006, 0.053], ["Si", 0.0007, 0.8341, 0.0522], ["Si", 0.0003, 0.3325, 0.0526], ["C", 0.1667, 0.5, 0.066], ["C", 0.3333, 0.8333, 0.066], ["C", 0.1667, 1.0, 0.066], ["C", 0.3333, 0.3333, 0.066], ["C", 0.5, 0.6667, 0.066], ["C", 0.5, 0.1667, 0.066], ["C", 0.6667, 0.5, 0.066], ["C", 0.8333, 0.8333, 0.066], ["C", 0.6667, 1.0, 0.066], ["C", 0.8333, 0.3333, 0.066], ["C", 0.0, 0.6667, 0.066], ["C", 0.0, 0.1667, 0.066], ["Si", 0.1667, 0.5, 0.1058], ["Si", 0.3333, 0.8333, 0.1058], ["Si", 0.1667, 1.0, 0.1058], ["Si", 0.3333, 0.3333, 0.1058], ["Si", 0.5, 0.6667, 0.1058], ["Si", 0.5, 0.1667, 0.1058], ["Si", 0.6667, 0.5, 0.1058], ["Si", 0.8333, 0.8333, 0.1058], ["Si", 0.6667, 1.0, 0.1058], ["Si", 0.8333, 0.3333, 0.1058], ["Si", 0.0, 0.6667, 0.1058], ["Si", 0.0, 0.1667, 0.1058], ["C", 0.1667, 0.6667, 0.1191], ["C", 0.3333, 0.0, 0.1191], ["C", 0.1667, 0.1667, 0.1191], ["C", 0.3333, 0.5, 0.1191], ["C", 0.5, 0.8333, 0.1191], ["C", 0.5, 0.3333, 0.1191], ["C", 0.6667, 0.6667, 0.1191], ["C", 0.8333, 0.0, 0.1191], ["C", 0.6667, 0.1667, 0.1191], ["C", 0.8333, 0.5, 0.1191], ["C", 0.0, 0.8333, 0.1191], ["C", 0.0, 0.3333, 0.1191], ["Si", 0.1667, 0.6667, 0.1588], ["Si", 0.3333, 0.0, 0.1588], ["Si", 0.1667, 0.1667, 0.1588], ["Si", 0.3333, 0.5, 0.1588], ["Si", 0.5, 0.8333, 0.1588], ["Si", 0.5, 0.3333, 0.1588], ["Si", 0.6667, 0.6667, 0.1588], ["Si", 0.8333, 0.0, 0.1588], ["Si", 0.6667, 0.1667, 0.1588], ["Si", 0.8333, 0.5, 0.1588], ["Si", 0.0, 0.8333, 0.1588], ["Si", 0.0, 0.3333, 0.1588], ["C", 1.0, 0.5, 0.1719], ["C", 0.1667, 0.8333, 0.1719], ["C", 0.0, 0.0, 0.1719], ["C", 0.1667, 0.3333, 0.1719], ["C", 0.3333, 0.6667, 0.1719], ["C", 0.3333, 0.1667, 0.1719], ["C", 0.5, 0.5, 0.1719], ["C", 0.6667, 0.8333, 0.1719], ["C", 0.5, 1.0, 0.1719], ["C", 0.6667, 0.3333, 0.1719], ["C", 0.8333, 0.6667, 0.1719], ["C", 0.8333, 0.1667, 0.1719], ["Si", 1.0, 0.5, 0.2117], ["Si", 0.1667, 0.8333, 0.2117], ["Si", 0.0, 0.0, 0.2117], ["Si", 0.1667, 0.3333, 0.2117], ["Si", 0.3333, 0.6667, 0.2117], ["Si", 0.3333, 0.1667, 0.2117], ["Si", 0.5, 0.5, 0.2117], ["Si", 0.6667, 0.8333, 0.2117], ["Si", 0.5, 1.0, 0.2117], ["Si", 0.6667, 0.3333, 0.2117], ["Si", 0.8333, 0.6667, 0.2117], ["Si", 0.8333, 0.1667, 0.2117], ["C", 0.1667, 0.6667, 0.2249], ["C", 0.3333, 0.0, 0.2249], ["C", 0.1667, 0.1667, 0.2249], ["C", 0.3333, 0.5, 0.2249], ["C", 0.5, 0.8333, 0.2249], ["C", 0.5, 0.3333, 0.2249], ["C", 0.6667, 0.6667, 0.2249], ["C", 0.8333, 0.0, 0.2249], ["C", 0.6667, 0.1667, 0.2249], ["C", 0.8333, 0.5, 0.2249], ["C", 0.0, 0.8333, 0.2249], ["C", 0.0, 0.3333, 0.2249], ["H", 0.1667, 0.6667, 0.2474], ["H", 0.3333, 0.0, 0.2474], ["H", 0.1667, 0.1667, 0.2474], ["H", 0.3333, 0.5, 0.2474], ["H", 0.5, 0.8333, 0.2474], ["H", 0.5, 0.3333, 0.2474], ["H", 0.6667, 0.6667, 0.2474], ["H", 0.8333, 0.0, 0.2474], ["H", 0.6667, 0.1667, 0.2474], ["H", 0.8333, 0.5, 0.2474], ["H", 0.0, 0.8333, 0.2474], ["H", 0.0, 0.3333, 0.2474], ["B", 0.3792, 0.4382, 0.7032], ["O", 0.6981, 0.8019, 0.8487], ["O", 0.047, 0.9923, 0.8202], ["O", 0.4377, 0.6694, 0.6561], ["O", 0.8453, 0.1446, 0.9651], ["O", 0.929, 0.76, 0.7375], ["B", 0.9018, 0.7102, 0.7105], ["B", 0.077, 0.2018, 0.7534], ["O", 0.9019, 0.4015, 0.7173], ["B", 0.0615, 0.4191, 0.7699], ["O", 0.8215, 0.3836, 0.9237], ["O", 0.6257, 0.3282, 0.8919], ["O", 0.0824, 0.4156, 0.798], ["O", 0.2534, 0.8092, 0.6812], ["O", 0.9639, 0.4629, 0.9658], ["B", 0.7268, 0.4138, 0.91], ["O", 0.9812, 0.4824, 0.6101], ["O", 0.0471, 0.5256, 0.7576], ["O", 0.1594, 0.6737, 0.9254], ["O", 0.5751, 0.5951, 0.8153], ["B", 0.4244, 0.52, 0.8201], ["O", 0.7426, 0.552, 0.9153], ["B", 0.8315, 0.3944, 0.9524], ["B", 0.4578, 0.3774, 0.7439], ["B", 0.2578, 0.0113, 0.8859], ["O", 0.0473, 0.3113, 0.7524], ["B", 0.3584, 0.9289, 0.9544], ["O", 0.7653, 0.6121, 0.7021], ["O", 0.1894, 0.4905, 0.8681], ["O", 0.7738, 0.1444, 0.6105], ["O", 0.4793, 0.9087, 0.6606], ["N", 0.8628, 0.7237, 0.6111], ["O", 0.545, 0.1869, 0.8517], ["O", 0.0891, 0.2902, 0.8378], ["O", 0.0136, 0.7577, 0.6919], ["O", 0.4241, 0.9283, 0.8499], ["B", 0.7895, 0.7909, 0.6254], ["O", 0.8489, 0.157, 0.7103], ["N", 0.1878, 0.0555, 0.8668], ["B", 0.3062, 0.3158, 0.7832], ["B", 0.9106, 0.0787, 0.9507], ["N", 0.8364, 0.6692, 0.9638], ["B", 0.0196, 0.5158, 0.7289], ["O", 0.6301, 0.7896, 0.9652], ["O", 0.0006, 0.6569, 0.6429], ["O", 0.3657, 0.7312, 0.8789], ["B", 0.235, 0.2242, 0.9537], ["O", 0.3675, 0.9014, 0.9272], ["B", 0.5202, 0.2048, 0.8795], ["O", 0.2655, 0.0253, 0.8029], ["O", 0.3128, 0.1715, 0.9672], ["B", 0.0984, 0.1873, 0.6237], ["O", 0.3231, 0.6546, 0.6123], ["B", 0.7157, 0.3337, 0.6515], ["N", 0.4226, 0.6088, 0.8432], ["B", 0.786, 0.8866, 0.6747], ["O", 0.6905, 0.8185, 0.6115], ["B", 0.0024, 0.7439, 0.6219], ["O", 0.3616, 0.4124, 0.7318], ["B", 0.3916, 0.065, 0.6238], ["O", 0.8288, 0.8354, 0.6524], ["B", 0.49, 0.0616, 0.8371], ["O", 0.5052, 0.5264, 0.9666], ["B", 0.3734, 0.5218, 0.9177], ["O", 0.3492, 0.4064, 0.9014], ["O", 0.0045, 0.0886, 0.7353], ["O", 0.4004, 0.1083, 0.8936], ["O", 0.3413, 0.1457, 0.6096], ["O", 0.0407, 0.8912, 0.7767], ["B", 0.6014, 0.4166, 0.6232], ["O", 0.7005, 0.3395, 0.9664], ["B", 0.119, 0.3427, 0.8647], ["B", 0.2325, 0.8125, 0.9155], ["O", 0.1852, 0.9349, 0.7349], ["O", 0.3323, 0.0096, 0.6493], ["O", 0.1819, 0.871, 0.8965], ["B", 0.9481, 0.1098, 0.8951], ["B", 0.1215, 0.9718, 0.7982], ["O", 0.6519, 0.1872, 0.6492], ["B", 0.6471, 0.1222, 0.6239], ["O", 0.4993, 0.0639, 0.8084], ["O", 0.3054, 0.6658, 0.9654], ["B", 0.7943, 0.6173, 0.9393], ["O", 0.176, 0.2041, 0.7723], ["B", 0.5211, 0.8086, 0.6647], ["O", 0.221, 0.8714, 0.9667], ["B", 0.9112, 0.0733, 0.7134], ["B", 0.1548, 0.3679, 0.8142], ["B", 0.5796, 0.6851, 0.8377], ["O", 0.8622, 0.4109, 0.6543], ["O", 0.5262, 0.4785, 0.6116], ["O", 0.9793, 0.0169, 0.9654], ["B", 0.5588, 0.2442, 0.7221], ["O", 0.4139, 0.1317, 0.7222], ["B", 0.3528, 0.9092, 0.6638], ["B", 0.6276, 0.5087, 0.7075], ["N", 0.0833, 0.2471, 0.8889], ["B", 0.3224, 0.6076, 0.8633], ["O", 0.2581, 0.3748, 0.6874], ["O", 0.6604, 0.2079, 0.7149], ["O", 0.6124, 0.931, 0.8764], ["B", 0.2342, 0.6196, 0.9398], ["N", 0.3036, 0.401, 0.8061], ["O", 0.2492, 0.516, 0.9264], ["O", 0.6668, 0.3596, 0.6064], ["B", 0.1123, 0.0244, 0.8447], ["O", 0.1332, 0.8262, 0.6085], ["N", 0.5789, 0.3873, 0.7276], ["B", 0.1941, 0.3568, 0.6619], ["O", 0.4868, 0.0079, 0.9681], ["O", 0.3972, 0.0079, 0.7636], ["O", 0.1123, 0.2152, 0.652], ["B", 0.21, 0.2839, 0.9055], ["B", 0.7243, 0.9148, 0.8671], ["O", 0.2046, 0.1927, 0.9262], ["O", 0.1875, 0.3094, 0.9669], ["O", 0.5076, 0.639, 0.9248], ["B", 0.4692, 0.864, 0.8688], ["B", 0.9501, 0.5163, 0.636], ["O", 0.8876, 0.9663, 0.6947], ["B", 0.1259, 0.7335, 0.6951], ["O", 0.1685, 0.3092, 0.6076], ["N", 0.5059, 0.044, 0.6107], ["O", 0.1165, 0.6279, 0.7129], ["B", 0.8067, 0.2567, 0.715], ["O", 0.5184, 0.5183, 0.6936], ["O", 0.4331, 0.3354, 0.7714], ["O", 0.2042, 0.4732, 0.6475], ["O", 0.6299, 0.402, 0.6507], ["B", 0.3298, 0.024, 0.7404], ["B", 0.322, 0.5996, 0.6386], ["O", 0.8643, 0.0165, 0.8737], ["O", 0.904, 0.0709, 0.9222], ["B", 0.5501, 0.6559, 0.9524], ["B", 0.386, 0.0303, 0.7912], ["O", 0.6478, 0.8552, 0.6787], ["B", 0.0562, 0.8651, 0.7493], ["O", 0.0212, 0.0517, 0.611]]}, "definitions": "The barrier for holes is the channel's valence edge less the insulator's, and that for electrons is the insulator's conduction edge less the channel's. By our own rule, the glass's valence edge passes over one filled level for every 20 anions, which in oxides usually puts it 0.2 to 0.7 eV under the highest, and with nitrogen can put it further. Its conduction edge passes over up to as many empty levels that are spread over fewer than ten atoms.", "run_times": ["r²SCAN and HSE06 on the channel's crystal (8 atoms): 8 s on 16 vCPUs (Intel Xeon).", "melt, quench and vibrations of the glass with PET-MAD, 6 runs (136 atoms): 3,116 to 3,662 s each on 4 vCPUs (AMD EPYC).", "r²SCAN relaxation of the glass in the DFT code, 6 runs (136 atoms): 267 to 614 s each on 16 vCPUs (AMD EPYC).", "levels of the glass in the DFT code, once with HSE06 and twice with dielectric-dependent PBE0, 6 runs (136 atoms): 263 to 459 s each on 16 vCPUs (AMD EPYC, Intel Xeon).", "melt and quench of the insulator on the channel with PET-MAD, 10 runs (306 atoms): 1,267 to 2,378 s each on 16 vCPUs (AMD EPYC).", "r²SCAN relaxation of the stack in the DFT code, 10 runs (402 atoms): 190 to 589 s each on 16 vCPUs (AMD EPYC, Intel Xeon)."]}